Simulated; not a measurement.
{"formula": "Na2Te", "space_group": "Fm-3m", "property": "relaxed structure and ground state", "method": {"name": "optB88-vdW", "program": "VASP 6.6.1", "in_general": "The crystal is relaxed with density functional theory in VASP, a plane-wave PAW code, using optB88-vdW, a nonlocal van der Waals functional, with spin. DFT starts from a learned potential's guess (PET-MAD or PET-OMat) where that lies near the starting structure, and from the starting structure too where the guess goes far. A few collinear magnetic orders are tried wherever a moment survives, and the relaxation keeps the starting symmetry unless such an order lowers it. All this is at 0 K, for perfectly ordered crystals, without zero-point energy, spin–orbit coupling or a Hubbard U. VASP gives the energies, forces and stresses, and our own optimiser moves the atoms and the cell, with the stress corrected for the finite cutoff.", "caveats": ["Spin–orbit coupling, which is left out, may narrow this gap. In our tests on 257 tellurides, pooled over methods from PBE and r²SCAN to hybrids and G₀W₀, it took 0.2 eV off the gap in the median, and up to 0.6."]}, "values": {"volume_Å3_per_atom": 32.11, "density_g_per_cm3": 2.99, "formation_energy_eV_per_atom": -1.003, "band_gap_eV": 2.07, "least_direct_gap_eV": 2.07, "magnetic_order": "none"}, "structure": {"cell": {"a": 7.277}, "sites": [["Na", "8c", 0.25, 0.25, 0.25], ["Te", "4a", 0, 0, 0]], "relaxed_in": "optB88-vdW", "starting_structure": "a measured one from the Crystallography Open Database", "before_relaxation": {"space_group": "Fm-3m", "cell": {"a": 7.331}, "sites": [["Na", "8c", 0.25, 0.25, 0.25], ["Te", "4a", 0, 0, 0]]}}, "measured": ["Measured at an unlisted temperature: a = 7.331 Å (Klemm et al., Zeitschrift für anorganische und allgemeine Chemie 241, 281, 1939; COD 1538741). Cells that old were often given in kX units, and so may be 0.2% too short. The relaxed volume is 2.2% smaller."], "notes_on_the_results": {"notes": ["Relaxed Na₂Te: space group Fm-3m, 3 atoms in the primitive cell, 32.11 Å³ per atom, 2.99 g/cm³", "Neighbours: Na has 4 Te at 3.15 Å [NaTe₄ tetrahedron]. Te has 8 Na at 3.15 Å [TeNa₈ cube]. The shortest Na–Na distance is 3.64 Å.", "Formation energy: −1.003 eV per atom, from bcc Na (space group Im-3m) and trigonal Te (space group P3_121).", "Magnetism: no moments survive from a start with parallel spins.", "Band gap (optB88-vdW): 2.07 eV, direct, at Γ. Spin–orbit coupling, which is left out, may narrow this gap. In our tests on 257 tellurides, pooled over methods from PBE and r²SCAN to hybrids and G₀W₀, it took 0.2 eV off the gap in the median, and up to 0.6."]}, "run_times": {"this_calculation": ["The learned potential PET-MAD, first guess at the structure, which DFT may not use (3 atoms): 10 s on 4 vCPUs (AMD EPYC).", "VASP, optB88-vdW single point, 2 runs (3 atoms): 15 s (4×4×4 k-mesh, spin-polarised, light settings) and 15 s (6×6×6 k-mesh) on 16 vCPUs.", "The learned potential PET-OMat, finite-difference Hessian to precondition DFT's relaxation (3 atoms): 9 s on 4 vCPUs (AMD EPYC).", "VASP, optB88-vdW relaxation (3 atoms, 4×4×4 k-mesh, 3 steps): 35 s on 16 vCPUs (AMD EPYC).", "VASP, optB88-vdW single point with band energies (3 atoms, 5×5×5 k-mesh, bands at 31 k-points): 19 s on 16 vCPUs (Intel Xeon).", "Together these used 24 vCPU-minutes."]}}